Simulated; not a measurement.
{"formula": "AsTeS2", "space_group": "P1", "property": "spin–orbit splittings at the band edges", "method": {"name": "r²SCAN with spin–orbit coupling", "program": "dft", "known_error": "In our tests on 11 semiconductors with no atom heavier than tellurium, r²SCAN's split-off energies were typically 5% under the measured ones (in Carrier and Wei, arXiv:cond-mat/0403409), while its gaps are usually too narrow, and its spin splittings have had only one test against measurement (Sakano et al., arXiv:1205.3005)."}, "notes": ["The bands, and so the gap, were made self-consistent with spin–orbit coupling, with no atom moved.", "Coordinates of k are in the reciprocal axes of the conventional cell.", "The remaining notes are on the crystal's structure and ground state.", "Without spin–orbit coupling, a narrow gap in r²SCAN+rVV10 of a compound of Sb, Te, Hg or Tl can be too wide as well as too narrow."], "caution": "The crystal's structure or ground state is in some doubt; see the notes after the results.", "structure": {"cell": {"a": 4.69, "b": 5.939, "c": 8.719, "alpha": 89.66, "beta": 103.19, "gamma": 80.17}, "sites": [["As", "1a", 0, 0, 0], ["As", "1a", 0.5466, 0.5729, 0.9032], ["Te", "1a", 0.1505, 0.0388, 0.4336], ["Te", "1a", 0.3268, 0.5675, 0.4662], ["S", "1a", 0.1591, 0.5255, 0.7042], ["S", "1a", 0.2487, 0.6364, 0.0786], ["S", "1a", 0.58, 0.9339, 0.8266], ["S", "1a", 0.7599, 0.0536, 0.1997]], "relaxed_in": "r²SCAN+rVV10", "starting_structure": "a calculated one from the Alexandria database"}, "values": {"r²SCAN_gap_without_the_coupling_eV": 1.05, "r²SCAN_gap_with_the_coupling_eV": 1.03, "valence_top_at": "near k = (0.42, 0.48, 0.31)", "conduction_bottom_at": "near k = (0.01, −0.48, 0.03)", "valence_spin_splitting_meV": 47, "conduction_spin_splitting_meV": 32, "conduction_spin_splitting_coefficient_α_eV_Å": 0.83}, "ground_state": {"method": "r²SCAN+rVV10", "program": "dft", "energy_above_hull_meV_per_atom": 63, "magnetic_order": "none"}, "notes_on_the_results": {"notes": ["Without the coupling, neither edge is a threefold level that lies clear of the other bands, so no split-off energy is given.", "Spins at the valence edge: the band's two branches lie 47 meV apart. The edge lies 0.199 Å⁻¹ from the zone-boundary point k = (0.5, 0.5, −0.5), where time reversal makes them meet, and 87 meV higher than the band there. That is more than the splitting, so the edge has been moved by something else, and no linear coefficient describes it. Close to that point the band's branches part by 2αk, with α of 0.74 eV Å roughly along [0 1 0], 0.17 roughly along [3 −1 1], and 0.12 at right angles to both, which doesn't count as the edge's.", "Spins at the conduction edge: the band's two branches lie 32 meV apart. The edge lies 0.033 Å⁻¹ from the zone-boundary point k = (0, 0.5, 0), where time reversal makes them meet, and 8.5 meV lower than the band there. Near that point they part by 2αk, with a linear coefficient α of 0.83 eV Å roughly along [0 1 0], 0.22 roughly along [1 0 −3], and next to nothing at right angles to both. The spins keep mostly to one axis, roughly along [3 0 −1]. Their component along it makes up 93% of their squared length, with each direction of k weighted by its splitting squared. By the same measure, Rashba's pattern makes up 44%.", "The remaining notes are on the crystal's structure and ground state.", "The crystal's relaxation moved far from the starting structure.", "Started from a learned potential's guess instead, DFT relaxes the crystal into another form, with space group P1 and 29.14 Å³ per atom, which is 13 meV per atom lower, and which the energy above the hull doesn't count."]}, "run_times": {"this_property": ["r²SCAN single point, 2 runs (8 atoms): 9 s (48 k-points) and 33 s (192 k-points) on 4 vCPUs.", "r²SCAN single point with band energies, 3 runs (8 atoms, 48 k-points): from 29 s (bands at 66 k-points) to 62 s (bands at 173 k-points) on 4 vCPUs, summing to 2.3 min.", "r²SCAN+SOC single point with band energies (8 atoms, 48 k-points, with a search for the band edges over many further k-points): 30 s on 16 vCPUs (AMD EPYC).", "Together these used 20 vCPU-minutes."]}}